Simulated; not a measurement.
{"formula": "La2CoNi", "space_group": "R3m", "property": "plasma frequency and Fermi velocity", "method": {"name": "r²SCAN+rVV10", "program": "The DFT code and BoltzTraP2 26.3.1", "known_error": "In our tests on 28 metals, its plasma frequencies missed the measured ones by 13% in the median and were mostly too high, most of all in the magnets Fe and FeSn, at 1.7 and 2.6 times the measured."}, "notes": ["BoltzTraP2 interpolated the bands from 765 irreducible k-points. The sums over the Fermi surface are at 300 K, without spin–orbit coupling. The plasma frequency is Drude's, unscreened. All electrons are taken to have one mean free path λ, which isn't calculated. Correlations that make electrons heavier are left out.", "These are the figures of the magnetic order that is given, and can change much with that order.", "The remaining notes are on the crystal's structure and ground state.", "r²SCAN puts the magnetic metals Cr, Fe and Co too low in energy beside many of their compounds, so one that has been made can seem unstable, most of all where that element is among its competing phases.", "r²SCAN+rVV10 can give a metal moments that are too large, or that the real one lacks, and can choose the wrong order."], "values": {"plasma_frequency_eV": 2.23, "rms_fermi_velocity_1e5_m_per_s": 2.3, "resistivity_times_mean_free_path_1e-16_ohm_m2": 24.7, "lowest_plasma_frequency_eV": 1.84, "highest_plasma_frequency_eV": 2.4, "resistivity_times_mean_free_path_along_best_axis_1e-16_ohm_m2": 21.7, "resistivity_times_mean_free_path_along_worst_axis_1e-16_ohm_m2": 33.9}, "structure": {"cell": {"a": 4.049, "c": 21.58}, "sites": [["La", "3a", 0, 0, 0], ["La", "3a", 0, 0, 0.1725], ["Co", "3a", 0, 0, 0.4197], ["Ni", "3a", 0, 0, 0.7524]], "relaxed_in": "r²SCAN+rVV10", "starting_structure": "a calculated one from the Alexandria database"}, "ground_state": {"method": "r²SCAN+rVV10", "program": "dft", "energy_above_hull_meV_per_atom": 88, "magnetic_order": "antiferromagnetic"}, "notes_on_the_results": {"notes": ["The plasma frequency is 2.40 eV in the ab plane and 1.84 along c, with a root mean square of 2.23. On their own k-mesh, these sums have 0.92 states per eV and atom at the Fermi level.", "The resistivity times λ is 21.7 × 10⁻¹⁶ Ω m² in the ab plane and 33.9 along c, with a harmonic mean of 24.7."]}, "run_times": {"this_property": ["r²SCAN+rVV10 single point with band energies, 8 runs (8 atoms, 1,568 k-points, spin-polarised): from 2.1 min (bands at 49 k-points) to 3.8 min (bands at 320 k-points) on 16 vCPUs, summing to 23 min.", "BoltzTraP2, band interpolation and Boltzmann transport, 4 runs (8 atoms, 14 bands): from 4 s (49 irreducible k-points) to 9 s (765 irreducible k-points) on 4 vCPUs (AMD EPYC), summing to 24 s.", "Together these used 6.2 vCPU-hours."]}}